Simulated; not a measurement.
{"formula": "Ti2VSn", "space_group": "Ama2", "property": "plasma frequency and Fermi velocity", "method": {"name": "r²SCAN", "program": "The DFT code and BoltzTraP2 26.3.1", "known_error": "In our tests on 28 metals, its plasma frequencies missed the measured ones by 13% in the median and were mostly too high, most of all in the magnets Fe and FeSn, at 1.7 and 2.6 times the measured."}, "notes": ["BoltzTraP2 interpolated the bands from 144 irreducible k-points. The sums over the Fermi surface are at 300 K, without spin–orbit coupling. The plasma frequency is Drude's, unscreened. All electrons are taken to have one mean free path λ, which isn't calculated. Correlations that make electrons heavier are left out.", "These are the figures of the magnetic order that is given, and can change much with that order.", "The remaining notes are on the crystal's structure and ground state.", "r²SCAN can give a metal moments that are too large, or that the real one lacks, and can choose the wrong order."], "values": {"plasma_frequency_eV": 2.29, "rms_fermi_velocity_1e5_m_per_s": 2.18, "resistivity_times_mean_free_path_1e-16_ohm_m2": 22.6, "lowest_plasma_frequency_eV": 1.42, "highest_plasma_frequency_eV": 3.26, "resistivity_times_mean_free_path_along_best_axis_1e-16_ohm_m2": 13.1, "resistivity_times_mean_free_path_along_worst_axis_1e-16_ohm_m2": 41.0}, "structure": {"cell": {"a": 5.074, "b": 7.387, "c": 7.401}, "sites": [["Ti", "4a", 0, 0, 0], ["Ti", "4b", 0.25, 0.1235, 0.3745], ["V", "4b", 0.25, 0.3785, 0.1166], ["Sn", "4b", 0.25, 0.2466, 0.7479]], "relaxed_in": "r²SCAN", "starting_structure": "a calculated one from the Open Quantum Materials Database"}, "ground_state": {"method": "r²SCAN", "program": "dft", "energy_above_hull_meV_per_atom": 66, "magnetic_order": "antiferromagnetic"}, "notes_on_the_results": {"notes": ["The plasma frequency is 3.26 eV along a, 1.75 along c and 1.42 along b, with a root mean square of 2.29. On their own k-mesh, these sums have 0.73 states per eV and atom at the Fermi level.", "The resistivity times λ is 13.1 × 10⁻¹⁶ Ω m² along a, 31.2 along c and 41.0 along b, with a harmonic mean of 22.6."]}, "run_times": {"this_property": ["r²SCAN single point with band energies, 3 runs (16 atoms, 350 k-points, spin-polarised): from 90 s (bands at 60 k-points) to 2.9 min (bands at 144 k-points) on 16 vCPUs (Intel Xeon), summing to 6.8 min.", "BoltzTraP2, band interpolation and Boltzmann transport, 2 runs (16 atoms, 24 bands): 5 s (60 irreducible k-points) and 5 s (144 irreducible k-points) on 4 vCPUs (Intel Xeon).", "Together these used 1.8 vCPU-hours."]}}